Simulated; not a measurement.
{"formula": "Sr3Fe2CmO8", "space_group": "Amm2", "property": "orbital make-up of the electronic states", "method": {"name": "r²SCAN+U (U = 2.5 eV on Fe), with Löwdin's projections of the states", "program": "our DFT code", "known_error": "In our tests on eleven compounds of Cr to Ni, VASP's U, which acts on other orbitals than our DFT code's, gave the d states 1 to 9 points more of the valence edge, in one made the lowest empty state another band's, and moved the d states' centre up by up to 0.4 eV and the anion's p down by up to 0.6 in the five where those were compared, while another choice of orbitals often changes a share by 10 to 60% of itself."}, "notes": ["Our DFT code projects the states on free atoms' orbitals, made orthogonal by Löwdin's method, and our own script averages over energy, so counts and shares are approximate.", "A shell's centre is the mean energy of the middle 80% of its filled states, over all its element's atoms, and its marks are the means around their 10% and 90% points. Its count includes its share of the bonds, so a formally empty shell has one too.", "What a shell has below the lowest energy that is counted, as in the 2s bands of N, O and F, is left out, so its count can be short.", "Energies are from the valence-band top, and states are counted down to −12 eV. A shell may have gaps between its marks, so its centre is a mean and needn't be a level. Weight in a distant band can pull a mark far out, and the centre too.", "The U lowers the filled states of the shell that it acts on and raises the empty ones, so these figures depend on its size.", "In reality the 5f states of Cm are much changed by spin–orbit coupling and by correlation, which are left out, so their figures are only a rough guide.", "The shares of the highest filled and the lowest empty state are means over any states that are degenerate with them. Those within 0.3 eV can differ, since a flatter band nearby can outweigh that state.", "The rest of the states lies in shells that aren't named, such as most elements' outer s, or in no orbital, as between the atoms. Most metals' empty p shells aren't projected on, so their neighbours' counts and shares take in part of that weight.", "The empty d shell of Sr is projected on for the shares, and not for the counts.", "The d shells of Sr and Cm are wide enough to take in part of the neighbours' states, so their weight in the filled states can be too high.", "The remaining notes are on the crystal's structure and ground state.", "Nearly all the compounds of Cm from which the hull is built are copies of like elements' compounds, so a missing competing phase is likelier than usual.", "In our tests on oxides, the gap in r²SCAN with a U missed measured ones by 0.5 eV on average, and was about as often too wide as too narrow.", "r²SCAN+U can choose the wrong magnetic order, or give one to a crystal that really has none."], "caution": "The crystal's structure or ground state is in some doubt; see the notes after the results.", "values": {"filled_shells": {"Fe 3d": {"electrons_per_atom": 5.6, "centre_eV": -6.08, "lower_mark_eV": -7.7, "upper_mark_eV": -2.4}, "Cm 6d": {"electrons_per_atom": 1.2, "centre_eV": -2.81, "lower_mark_eV": -5.0, "upper_mark_eV": -1.4}, "Cm 5f": {"electrons_per_atom": 7.1, "centre_eV": -1.62, "lower_mark_eV": -2.5, "upper_mark_eV": -0.8}, "O 2p": {"electrons_per_atom": 5.1, "centre_eV": -2.6, "lower_mark_eV": -5.4, "upper_mark_eV": -1.0}}, "shares_within_0.3_eV_of_the_valence_band_top_percent": {"O 2p": 71, "Fe 3d": 19, "Cm 5f": 3, "Sr 4d": 2, "Cm 6d": 1, "the rest": 4}, "shares_within_0.3_eV_of_the_conduction_band_bottom_percent": {"O 2p": 67, "Fe 3d": 27, "Sr 4d": 1, "the rest": 4}, "shares_of_the_highest_filled_state_percent": {"O 2p": 71, "Fe 3d": 19, "Sr 4d": 2, "Cm 5f": 2, "Cm 6d": 1, "the rest": 4}, "shares_of_the_lowest_empty_state_percent": {"O 2p": 68, "Fe 3d": 28, "the rest": 4}}, "structure": {"cell": {"a": 5.406, "b": 5.396, "c": 12.675}, "sites": [["Sr", "2a", 0, 0, 0], ["Sr", "2a", 0, 0, 0.2911], ["Sr", "2b", 0.5, 0, 0.5], ["Fe", "2a", 0, 0, 0.6421], ["Fe", "2b", 0.5, 0, 0.1487], ["Cm", "2b", 0.5, 0, 0.786], ["O", "2a", 0, 0, 0.4875], ["O", "2a", 0, 0, 0.8045], ["O", "2b", 0.5, 0, 0.3099], ["O", "2b", 0.5, 0, 0.9641], ["O", "8f", 0.2586, 0.2519, 0.6481]], "relaxed_in": "r²SCAN+U (U = 2.5 eV on Fe)", "starting_structure": "a guess, made by putting other elements into another crystal's structure, with its cell estimated from like compounds, by learned potentials and a fit to DFT's volumes"}, "ground_state": {"method": "r²SCAN+U", "program": "our DFT code", "energy_above_hull_meV_per_atom": 18, "magnetic_order": "antiferromagnetic", "kind_of_order_is_decided_in_this_method": false}, "notes_on_the_results": {"notes": ["The remaining notes are on the crystal's structure and ground state.", "The magnetic order is undecided, since the lowest states are too close to rank with confidence.", "The electrons with a U may settle in several states, and this is the lowest that a search found in this cell."]}, "run_times": {"this_property": ["Our DFT code, r²SCAN+U single point with density of states, 2 runs (28 atoms, 108 k-points, 550-point k-mesh for the density of states, spin-polarised): 3.2 to 4.9 min each on 16 vCPUs (Intel Xeon).", "Of these, the runs added for the analysis of the shells (methods run: r²SCAN+U) used 78 vCPU-minutes.", "Of these, the runs added for the analysis of the band edges (methods run: r²SCAN+U) used 51 vCPU-minutes.", "A calculation may also rest on runs that weren't added for it."]}}